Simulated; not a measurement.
{"formula": "Sr2SnGe2", "space_group": "Cmmm", "property": "electric field gradients and quadrupole couplings", "method": {"name": "r²SCAN", "program": "our DFT code", "known_error": "In our tests on 74 crystals, 83 quadrupole couplings of various elements lay typically 10% from the measured ones, and within 25% four times in five, though small ones can be far off."}, "notes": ["The gradients are for atoms at rest. Vzz is the tensor's principal value of largest size. A coupling is the size of eQVzz/h, for the isotope's tabulated quadrupole moment Q (Stone, IAEA, INDC(NDS)-0833, 2021).", "Spin–orbit coupling is left out, which can move the gradients at and beside Sn. In our tests it moved some heavy elements' by next to nothing, and Bi's in Bi₂Se₃ by over half."], "caution": "Some of these results are doubtful; see the notes after them.", "structure": {"cell": {"a": 4.022, "b": 14.984, "c": 4.685}, "sites": [["Sr", "4i", 0, 0.1283, 0], ["Sn", "2c", 0.5, 0, 0.5], ["Ge", "4j", 0, 0.3, 0.5]], "relaxed_in": "r²SCAN", "starting_structure": "a guess, made by putting other elements into another crystal's structure, and relaxing or resizing it with learned potentials"}, "values": {"sites": {"Sr": {"Vzz_1e21_V_per_m2": 2.55, "asymmetry": 0.47, "isotope": "87Sr", "quadrupole_coupling_size_MHz": 18.8, "highest_NQR_line_MHz": 3.08}, "Sn": {"Vzz_1e21_V_per_m2": -23.3, "asymmetry": 0.77}, "Ge": {"Vzz_1e21_V_per_m2": -8.91, "asymmetry": 0.28, "Vzz_axis": "along c", "isotope": "73Ge", "quadrupole_coupling_size_MHz": 42.2, "highest_NQR_line_MHz": 6.99}}}, "ground_state": {"method": "r²SCAN", "program": "our DFT code", "energy_above_hull_meV_per_atom": 36, "magnetic_order": "none"}, "repeats": [{"of": "a calculation of field gradients", "report": ["Electric field gradients at Ge, by VASP in r²SCAN, for the crystal at rest. Vzz is the tensor's principal value of largest size, in 10²¹ V/m², and η its asymmetry. C_Q is the size of eQVzz/h, for ⁷³Ge, which has spin 9/2 and Q = −196 mb. Every atom is held where it was in our DFT code's calculation of the field gradients.", "Ge: Vzz = −8.50 along c and η = 0.28, so ⁷³Ge has C_Q = 40.3 MHz and its highest NQR line at 6.68 MHz.", "Vzz at other sites: Sr +2.72, Sn −22.9.", "Spin–orbit coupling is left out, which can move the gradients at and beside Sn.", "In our tests in r²SCAN, gradients of over 10²¹ V/m² differed between the two codes by 2.5% in the median, and by 14% or more at one site in ten.", "The number of sites follows from the structure, which the repeat holds, so it isn't checked."]}], "notes_on_the_results": {"notes": ["By Löwdin's projections, Ge's p orbital along the axis of Vzz holds 1.14 electrons, and the two across it 0.87 each on average. These counts move charge from anions to cations, so they compare only between sites with like neighbours, and to about 0.03 electron. In our tests such counts followed large changes of a gradient, but not always those of about 10%.", "At Sr and Sn, a coarser mesh of k-points may change the gradient by up to a quarter, or by 0.04 × 10²¹ V/m² where it is small.", "The remaining notes are on the crystal's structure and ground state.", "Learned potentials relaxed some other structures of this formula and put them higher, and DFT didn't calculate them, so one may still be lower."]}, "run_times": {"this_property": ["Our DFT code, r²SCAN single point with electric field gradients (5 atoms, 2,880 k-points): 11 s on 16 vCPUs (AMD EPYC).", "Our DFT code, r²SCAN single point with electric field gradients (5 atoms, 1,512 k-points): 33 s on 4 vCPUs (Intel Xeon).", "Our DFT code, r²SCAN single point (5 atoms, 672 k-points): 27 s on 4 vCPUs (Intel Xeon).", "Together these used 6.9 vCPU-minutes."]}}